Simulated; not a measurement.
{"formula": "TaNb6Ir", "space_group": "Cmmm", "property": "Bader charges", "method": {"name": "r²SCAN, with Bader's analysis of the density", "program": "our DFT code", "known_error": "In our tests on over 100 crystals, our DFT code's and VASP's mean charges of an element differed by 0.01 e in the median, and by about 0.3 e at most, in perchlorates, where our DFT code's match a calculation with all the electrons."}, "notes": ["Sites are numbered by element in the order of the structure's list, and are given only where an element's atoms differ by 0.05 e or more.", "A Bader charge is not an oxidation state: in a salt it's usually smaller, and in an alloy it also counts how the atoms share the space.", "Our own script averages the atoms' charges, and gives any maximum of the density on a bond between two like atoms of a non-metal or metalloid to those atoms.", "Electrons between the atoms, as in an electride, count as an atom's unless the density has a maximum there.", "The values leave out spin–orbit coupling."], "structure": {"cell": {"a": 6.551, "b": 9.199, "c": 4.602}, "sites": [["Ta", "2a", 0, 0, 0], ["Nb", "4e", 0.25, 0.25, 0], ["Nb", "4h", 0.2527, 0, 0.5], ["Nb", "4j", 0, 0.2483, 0.5], ["Ir", "2b", 0.5, 0, 0]], "relaxed_in": "r²SCAN", "starting_structure": "a calculated one from the Alexandria database"}, "values": {"mean_charges_e": {"Ta": -0.06, "Nb": 0.34, "Ir": -1.98}, "charges_of_unlike_sites_e": {"Nb1": 0.43, "Nb2": 0.43, "Nb3": 0.16}, "mean_basin_volumes_Å3": {"Ta": 18.1, "Nb": 16.2, "Ir": 23.3}}, "ground_state": {"method": "r²SCAN", "program": "our DFT code", "energy_above_hull_meV_per_atom": 29, "magnetic_order": "none"}, "run_times": {"this_property": ["Our DFT code, r²SCAN single point with Bader charges (8 atoms, 648 k-points): 37 s on 4 vCPUs (AMD EPYC)."]}}